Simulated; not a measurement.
{"material": "amorphous SiO₂/largely crystalline HfO₂ with an oxide layer of 75% La and 25% Sn", "family": "dipole layers between amorphous silica and largely crystalline hafnia", "design": {"dopant": "Sn", "codopant": "La", "share": 75}, "added_cations_1e14_per_cm2": {"La": 5.44, "Sn": 1.81}, "method": "Learned potentials made this structure. NEP89 quenched the two films, and PET-MAD relaxed them, and then, with every mass set to 25 u, melted the middle of the stack at 5000 K, held it at 3200 K for 4.5 ps, cooled it to 1400 K in 9 ps and then to 100 K, and relaxed it. r²SCAN at 500 eV (PAW, Γ point, dipole correction) then relaxed it for up to 12 steps, towards 0.12 eV/Å. Atoms tagged 0 stayed where the potentials put them, and those tagged 2 moved as one body. The undoped stacks' and crystalline oxides' values were calculated beforehand in the DFT code, with the same PAW files. A threshold shift is the vacuum step of a blank, which is the same stack with a layer of HfO₂, less this stack's.", "check_against_measurements": "This method missed its check: for six elements, differences between mean shifts were 0.32 V off, where 0.25 was allowed and predicting no change gives 0.44. That supports a large change's direction, and not its size. The other quantities are unchecked. No measured shift was compared for Sn.", "limits": "There is no silicon channel, gate metal or fixed charge, and the layer was put at the interface by hand. The potentials have no explicit long-range electrostatics. PET-MAD's energies favour large dipoles more than r²SCAN's do, so it probably exaggerates differences between layers. The slab's free faces can set its gap. The melt's height is fixed by an assumed volume for each oxide, which the added thickness mostly repeats.", "note": "This is one small glass. Its step scatters from glass to glass by 0.6 to 1.2 V, depending on the layer, so only the mean of many is a prediction. A state's shares are as the DFT code divides it among the atoms, and another division would give other shares.", "zero_of_the_shifts": "The blank only adds HfO₂ to HfO₂, which should shift nothing, yet its vacuum step lies 0.26 ± 0.05 V from that of the stack with no layer, for an unknown cause. So the zero of these shifts is unsure by about that much, and those from the blank were mostly more negative than the measured ones.", "threshold_shift_of_all_cells_V": {"mean": -0.511, "standard_error": 0.065, "cells": 123, "mean_from_the_stack_with_no_layer": -0.237}, "r2SCAN": {"vacuum_step_hafnia_less_silica_eV": -1.594, "slab_gap_eV": 3.274, "highest_filled_state_shares": {"O": 0.95, "Si": 0.01, "Hf": 0.02, "La": 0.03, "Sn": 0.01}, "lowest_empty_state_shares": {"O": 0.54, "Si": 0.05, "Hf": 0.05, "La": 0.04, "Sn": 0.3}, "threshold_shift_V": -0.108, "largest_force_left_eV_per_angstrom": 0.097, "dopants": {"La": {"effective_coordination_number": 4.92, "oxygen_bond_angstrom": 2.394, "share_of_its_oxygens_on_Si": 0.48, "share_of_its_oxygens_on_Hf": 0.56}, "Sn": {"effective_coordination_number": 5.4, "oxygen_bond_angstrom": 2.068, "share_of_its_oxygens_on_Si": 0.5, "share_of_its_oxygens_on_Hf": 0.58}}, "Si_O_Si_bridges": 40, "oxygens_on_one_Si": 17, "O_O_bonds": 0}, "structure_from_the_learned_potentials": {"cell_angstrom": [10.5, 10.5, 29.0], "elements": "O O O O O Si Si Si Si O Si Si O O O O O O O O Si Si O O Si Si O O O O Si O O Si Si O O Si O O Si Si Si Si O Si O O O O O O Si Si O O O Si O O O O O Si O O O O O Si O O Hf O Hf Hf Hf Hf O O O O O O O O O O O Hf O O O O O O O O O O O O O O Hf Hf Hf O O O O O Hf Hf Hf O O O O O Hf Hf Hf Hf Hf Hf O Hf O Hf Hf O O O O O Hf Hf O O Hf O O O O La O Sn O La La O O O O O La O O Sn O O La O La", "tags": "011010011110010011100101011000111100001111111011100001110000000000111001221111211121211221222121121212211212212121211212122122221122111121222112111111111111111111111", "positions_angstrom": [[1.5, 6.109, 8.367], [10.064, 10.119, 13.511], [0.825, 10.193, 10.926], [9.453, 1.032, 5.04], [9.452, 5.62, 14.346], [4.208, 8.184, 6.046], [9.647, 2.476, 5.835], [7.966, 8.31, 16.554], [8.24, 4.962, 13.507], [5.682, 0.634, 10.906], [8.091, 4.747, 9.232], [3.072, 6.487, 8.234], [7.533, 4.379, 7.737], [4.691, 5.056, 16.237], [8.498, 3.562, 5.422], [2.8, 2.696, 7.36], [2.067, 1.579, 9.587], [10.343, 2.132, 11.203], [3.873, 9.353, 10.362], [9.347, 2.106, 7.398], [7.524, 4.675, 6.15], [8.846, 2.768, 11.408], [7.769, 8.031, 7.479], [5.696, 7.528, 11.122], [6.704, 9.218, 7.509], [0.058, 6.765, 8.683], [9.698, 1.113, 18.783], [3.265, 4.152, 5.275], [8.193, 6.123, 5.766], [9.105, 8.671, 5.239], [1.214, 1.307, 10.952], [6.35, 0.168, 13.522], [9.326, 0.214, 9.473], [6.122, 1.278, 12.357], [9.963, 10.041, 5.552], [0.976, 9.902, 5.032], [5.645, 8.907, 6.324], [2.952, 1.328, 8.224], [7.646, 1.834, 12.018], [5.057, 5.27, 12.219], [3.484, 3.958, 16.229], [4.075, 7.796, 10.862], [10.036, 9.421, 10.216], [6.243, 5.997, 11.469], [9.441, 5.7, 9.226], [2.338, 2.895, 5.803], [8.992, 3.968, 12.462], [3.629, 6.736, 9.724], [6.896, 5.43, 10.085], [3.351, 7.867, 7.399], [0.69, 3.065, 5.671], [9.98, 10.101, 7.174], [4.397, 5.188, 5.913], [5.018, 10.296, 9.699], [5.988, 9.244, 8.956], [7.541, 6.152, 12.531], [5.934, 4.643, 5.71], [2.359, 10.478, 5.648], [3.961, 5.355, 7.482], [3.424, 9.337, 5.226], [2.252, 0.192, 7.28], [2.692, 1.472, 5.053], [4.458, 0.77, 8.488], [8.807, 7.499, 6.372], [10.143, 7.243, 7.235], [4.354, 6.725, 5.298], [0.267, 8.145, 9.509], [7.15, 4.288, 14.453], [8.432, 3.331, 9.945], [9.003, 0.622, 7.956], [7.481, 0.161, 7.526], [3.137, 7.679, 12.165], [4.042, 4.989, 23.539], [5.192, 3.238, 23.964], [8.094, 8.299, 19.914], [0.607, 10.239, 18.634], [5.833, 10.188, 18.375], [5.214, 9.46, 15.07], [10.442, 3.248, 23.968], [6.834, 3.223, 20.418], [4.071, 2.428, 16.1], [0.386, 5.787, 17.165], [2.75, 3.246, 23.914], [1.669, 10.379, 20.34], [5.513, 4.99, 22.15], [9.08, 2.639, 16.149], [6.37, 5.079, 18.26], [5.512, 8.491, 22.147], [10.439, 10.247, 23.962], [2.679, 0.693, 16.34], [7.997, 10.245, 23.913], [8.039, 8.495, 21.956], [5.513, 1.493, 22.145], [4.971, 2.304, 12.897], [2.747, 10.243, 23.91], [3.495, 0.035, 14.452], [8.78, 8.201, 15.018], [2.791, 1.498, 21.955], [1.447, 7.504, 14.56], [2.79, 8.497, 21.95], [7.058, 6.967, 16.562], [5.189, 10.242, 23.96], [5.187, 6.74, 23.962], [0.866, 10.27, 16.57], [2.942, 4.666, 19.736], [1.378, 10.248, 22.437], [3.069, 1.52, 19.938], [8.04, 4.994, 21.958], [10.438, 6.744, 23.964], [9.994, 8.849, 19.594], [7.996, 6.748, 23.913], [4.232, 10.387, 19.699], [6.631, 3.242, 22.438], [7.995, 1.716, 19.71], [1.381, 3.248, 22.439], [4.393, 7.803, 16.021], [3.799, 6.344, 18.982], [8.042, 1.497, 21.957], [4.161, 3.17, 19.779], [7.999, 3.245, 23.915], [0.301, 7.087, 18.704], [4.04, 8.491, 23.536], [9.29, 8.494, 23.541], [7.618, 4.995, 19.785], [6.627, 6.741, 22.438], [9.293, 4.994, 23.542], [2.746, 6.746, 23.906], [4.045, 1.491, 23.538], [9.115, 6.429, 19.534], [10.355, 6.907, 15.484], [6.628, 10.243, 22.438], [0.262, 8.497, 22.151], [8.775, 3.59, 18.868], [6.765, 6.817, 20.378], [7.086, 10.261, 20.243], [1.535, 3.256, 20.213], [9.294, 1.497, 23.542], [3.297, 8.286, 19.734], [0.263, 1.5, 22.151], [2.791, 4.992, 21.953], [1.376, 6.746, 22.435], [1.623, 6.632, 20.237], [2.052, 1.362, 18.183], [0.262, 4.996, 22.149], [5.092, 8.303, 18.728], [9.41, 0.502, 15.324], [7.079, 9.682, 15.945], [3.207, 2.221, 13.802], [2.194, 1.43, 12.236], [0.182, 3.28, 17.618], [3.999, 6.347, 13.996], [2.575, 4.146, 17.571], [2.932, 4.135, 14.644], [8.956, 8.771, 11.146], [5.6, 8.072, 13.766], [6.772, 1.492, 18.163], [6.886, 3.476, 16.518], [9.599, 8.025, 17.156], [7.538, 8.96, 18.117], [5.26, 6.655, 17.484], [1.896, 8.509, 18.372], [4.502, 10.411, 16.892], [7.734, 8.688, 12.941], [1.64, 1.816, 15.044], [1.66, 9.37, 13.156]]}, "structure_after_r2SCAN": {"cell_angstrom": [10.5, 10.5, 29.0], "elements": "O O O O O Si Si Si Si O Si Si O O O O O O O O Si Si O O Si Si O O O O Si O O Si Si O O Si O O Si Si Si Si O Si O O O O O O Si Si O O O Si O O O O O Si O O O O O Si O O Hf O Hf Hf Hf Hf O O O O O O O O O O O Hf O O O O O O O O O O O O O O Hf Hf Hf O O O O O Hf Hf Hf O O O O O Hf Hf Hf Hf Hf Hf O Hf O Hf Hf O O O O O Hf Hf O O Hf O O O O La O Sn O La La O O O O O La O O Sn O O La O La", "tags": "011010011110010011100101011000111100001111111011100001110000000000111001221111211121211221222121121212211212212121211212122122221122111121222112111111111111111111111", "positions_angstrom": [[1.5, 6.109, 8.367], [10.308, 10.001, 13.514], [0.898, 10.154, 10.91], [9.453, 1.032, 5.04], [9.691, 5.556, 14.254], [4.208, 8.184, 6.046], [9.647, 2.476, 5.835], [8.276, 8.178, 16.54], [8.435, 4.904, 13.466], [5.761, 0.637, 10.865], [8.144, 4.679, 9.224], [3.072, 6.487, 8.234], [7.533, 4.379, 7.737], [4.997, 4.931, 16.244], [8.498, 3.562, 5.422], [2.8, 2.696, 7.36], [2.117, 1.572, 9.608], [10.435, 2.078, 11.225], [3.951, 9.322, 10.436], [9.347, 2.106, 7.398], [7.524, 4.675, 6.15], [8.941, 2.721, 11.351], [7.769, 8.031, 7.479], [5.79, 7.426, 11.089], [6.704, 9.218, 7.509], [0.056, 6.756, 8.68], [10.063, 1.038, 18.839], [3.265, 4.152, 5.275], [8.193, 6.123, 5.766], [9.105, 8.671, 5.239], [1.3, 1.261, 10.976], [6.5, 0.064, 13.462], [9.378, 0.238, 9.466], [6.252, 1.204, 12.328], [9.963, 10.041, 5.552], [0.976, 9.902, 5.032], [5.645, 8.907, 6.324], [2.952, 1.328, 8.224], [7.753, 1.802, 11.991], [5.183, 5.183, 12.273], [3.789, 3.841, 16.246], [4.185, 7.735, 10.856], [10.07, 9.435, 10.207], [6.348, 5.92, 11.504], [9.46, 5.669, 9.211], [2.338, 2.895, 5.803], [9.123, 3.961, 12.346], [3.661, 6.725, 9.711], [6.971, 5.301, 10.138], [3.351, 7.867, 7.399], [0.69, 3.065, 5.671], [9.98, 10.101, 7.174], [4.397, 5.188, 5.913], [5.038, 10.294, 9.697], [5.981, 9.224, 8.946], [7.663, 6.095, 12.552], [5.934, 4.643, 5.71], [2.359, 10.478, 5.648], [3.961, 5.355, 7.482], [3.424, 9.337, 5.226], [2.252, 0.192, 7.28], [2.692, 1.472, 5.053], [4.458, 0.77, 8.488], [8.807, 7.499, 6.372], [10.143, 7.243, 7.235], [4.354, 6.725, 5.298], [0.257, 8.123, 9.524], [7.43, 4.165, 14.452], [8.538, 3.246, 9.873], [9.003, 0.622, 7.956], [7.481, 0.161, 7.526], [3.285, 7.563, 12.179], [4.431, 4.874, 23.543], [5.581, 3.122, 23.968], [8.437, 8.202, 19.904], [0.951, 10.14, 18.672], [6.153, 10.072, 18.341], [5.444, 9.365, 15.046], [10.831, 3.132, 23.972], [7.208, 3.114, 20.426], [4.319, 2.299, 16.097], [0.677, 5.634, 17.15], [3.139, 3.13, 23.919], [2.058, 10.241, 20.354], [5.901, 4.874, 22.154], [9.406, 2.516, 16.138], [6.675, 4.983, 18.298], [5.9, 8.375, 22.152], [10.827, 10.131, 23.967], [2.966, 0.577, 16.35], [8.386, 10.13, 23.917], [8.428, 8.379, 21.96], [5.902, 1.377, 22.149], [5.106, 2.215, 12.913], [3.136, 10.127, 23.914], [3.696, -0.076, 14.437], [9.102, 8.089, 15.032], [3.18, 1.382, 21.96], [1.708, 7.404, 14.569], [3.178, 8.381, 21.955], [7.387, 6.819, 16.572], [5.578, 10.126, 23.964], [5.576, 6.624, 23.967], [1.15, 10.169, 16.621], [3.298, 4.552, 19.733], [1.766, 10.132, 22.442], [3.429, 1.42, 19.941], [8.429, 4.878, 21.962], [10.827, 6.628, 23.968], [10.337, 8.732, 19.581], [8.384, 6.632, 23.918], [4.6, 10.298, 19.689], [7.02, 3.126, 22.442], [8.322, 1.603, 19.686], [1.77, 3.132, 22.444], [4.69, 7.689, 16.04], [4.127, 6.243, 18.98], [8.431, 1.381, 21.961], [4.521, 3.063, 19.781], [8.388, 3.13, 23.919], [0.642, 6.967, 18.679], [4.429, 8.375, 23.54], [9.679, 8.379, 23.545], [7.968, 4.895, 19.78], [7.016, 6.626, 22.443], [9.682, 4.878, 23.546], [3.135, 6.631, 23.91], [4.434, 1.376, 23.543], [9.472, 6.32, 19.545], [10.632, 6.754, 15.471], [7.017, 10.127, 22.442], [0.65, 8.381, 22.155], [9.053, 3.494, 18.781], [7.125, 6.716, 20.384], [7.442, 10.147, 20.231], [1.91, 3.132, 20.233], [9.683, 1.381, 23.546], [3.625, 8.18, 19.726], [0.652, 1.385, 22.156], [3.18, 4.876, 21.958], [1.764, 6.63, 22.439], [1.969, 6.534, 20.239], [2.398, 1.244, 18.205], [0.65, 4.88, 22.153], [5.433, 8.19, 18.727], [9.736, 0.376, 15.362], [7.328, 9.504, 15.888], [3.364, 2.126, 13.82], [2.298, 1.366, 12.258], [0.52, 3.14, 17.602], [4.148, 6.269, 14.045], [2.902, 4.045, 17.602], [3.146, 4.032, 14.701], [8.952, 8.842, 11.132], [5.756, 7.978, 13.734], [7.121, 1.364, 18.13], [7.26, 3.409, 16.557], [9.914, 7.865, 17.156], [7.883, 8.862, 18.086], [5.58, 6.539, 17.474], [2.233, 8.403, 18.365], [4.794, 10.299, 16.881], [7.94, 8.57, 13.016], [1.853, 1.717, 15.108], [1.891, 9.272, 13.086]]}, "run_times": ["melt and quench of 2 cells with the learned potential PET-MAD, 64 runs (165 atoms): 2,073 to 5,273 s each on 4 vCPUs (AMD EPYC, Intel Xeon).", "r²SCAN relaxation, 128 runs (165 atoms): 131 to 2,076 s each on 16 vCPUs (AMD EPYC, Intel Xeon).", "HSE06 single point, 4 runs (165 atoms): 405 to 463 s each on 16 vCPUs (AMD EPYC)."]}